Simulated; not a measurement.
{"formula": "TeSe2", "space_group": "P1", "property": "Bader charges", "method": {"name": "r²SCAN+rVV10, with Bader's analysis of the density", "program": "our DFT code", "known_error": "In our tests on over 100 crystals, our DFT code's and VASP's mean charges of an element differed by 0.01 e in the median, and by about 0.3 e at most, in perchlorates, where our DFT code's match a calculation with all the electrons."}, "notes": ["Sites are numbered by element in the order of the structure's list, and are given only where an element's atoms differ by 0.05 e or more.", "A Bader charge is not an oxidation state: in a salt it's usually smaller, and in an alloy it also counts how the atoms share the space.", "Our own script averages the atoms' charges, and gives any maximum of the density on a bond between two like atoms of a non-metal or metalloid to those atoms.", "The values leave out spin–orbit coupling.", "The remaining notes are on the crystal's structure and ground state.", "Without spin–orbit coupling, a narrow gap in r²SCAN+rVV10 of a compound of Sb, Te, Hg or Tl can be too wide as well as too narrow."], "structure": {"cell": {"a": 4.347, "b": 5.297, "c": 7.586, "alpha": 90.43, "beta": 90.72, "gamma": 90.34}, "sites": [["Te", "1a", 0, 0, 0], ["Te", "1a", 0.4134, 0.6482, 0.1375], ["Se", "1a", 0.3912, 0.3296, 0.8771], ["Se", "1a", 0.5907, 0.9794, 0.5094], ["Se", "1a", 0.9226, 0.6515, 0.6199], ["Se", "1a", 0.9254, 0.3112, 0.4011]], "relaxed_in": "r²SCAN+rVV10", "starting_structure": "a calculated one from the Alexandria database"}, "values": {"mean_charges_e": {"Te": 0.23, "Se": -0.11}, "charges_of_unlike_sites_e": {"Se1": -0.33, "Se2": -0.05, "Se3": -0.01, "Se4": -0.06}, "mean_basin_volumes_Å3": {"Te": 32.1, "Se": 27.6}}, "ground_state": {"method": "r²SCAN+rVV10", "program": "our DFT code", "energy_above_hull_meV_per_atom": 21, "magnetic_order": "none"}, "notes_on_the_results": {"notes": ["The remaining notes are on the crystal's structure and ground state.", "The crystal lies 21 meV per atom above another structure of this formula, one from the Materials Project in space group C2."]}, "run_times": {"this_property": ["Our DFT code, r²SCAN+rVV10 single point with Bader charges (6 atoms, 224 k-points): 16 s on 16 vCPUs (AMD EPYC)."]}}